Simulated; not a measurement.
{"formula": "TlAlSe2", "space_group": "I4/mcm", "property": "effective masses", "method": {"name": "r²SCAN+rVV10 without spin–orbit coupling or phonons, as the bare bands' conductivity masses, averaged over each edge's carriers at 300 K", "program": "The DFT code and BoltzTraP2 26.3.1", "known_error": "Without spin–orbit coupling, masses in compounds of Tl, Pb, Bi, Po or At can be far off, and in our tests on two lead chalcogenides were about four times the measured ones or more."}, "notes": ["A carrier's mass is the harmonic mean over directions.", "The distance to the next band is the least at one k-point, among the states within 0.1 eV of the edge.", "Spin–orbit coupling on its heavy atoms can change the masses markedly.", "Coordinates of k are in the reciprocal axes of the conventional cell.", "The remaining notes are on the crystal's structure and ground state.", "The measured crystal that matches it was made under high pressure, and may be only metastable at normal pressure.", "Without spin–orbit coupling, a narrow gap in r²SCAN+rVV10 of a compound of Sb, Te, Hg or Tl can be too wide as well as too narrow.", "With spin–orbit coupling a gap in r²SCAN+rVV10 is usually too narrow, so it needn't be nearer the real one than the gap without."], "structure": {"cell": {"a": 8.073, "c": 6.348}, "sites": [["Tl", "4a", 0, 0, 0.25], ["Al", "4b", 0, 0.5, 0.25], ["Se", "8h", 0.1593, 0.6593, 0]], "relaxed_in": "r²SCAN+rVV10", "starting_structure": "a calculated one from the Materials Project"}, "values": {"electron_mass_mₑ": 0.29, "electron_masses_by_direction_mₑ": {"in the ab plane": 0.42, "along c": 0.18}, "electron_density_of_states_mass_mₑ": 0.31, "effective_density_of_conduction_states_at_300_K_per_cm3": 4.3e+18, "conduction_bottom_at": "zone-boundary point k = (1, 0, 0)", "distance_to_the_next_conduction_band_eV": 2.8, "hole_mass_mₑ": 0.57, "hole_masses_by_direction_mₑ": {"in the ab plane": 0.4, "along c": 3.8}, "hole_density_of_states_mass_mₑ": 1.3, "effective_density_of_valence_states_at_300_K_per_cm3": 3.6e+19, "valence_top_at": "near k = (0, 0, 0.7)", "distance_to_the_next_valence_band_eV": 0.45}, "ground_state": {"method": "r²SCAN+rVV10", "program": "dft", "energy_above_hull_meV_per_atom": 0, "magnetic_order": "none"}, "run_times": {"this_property": ["r²SCAN+rVV10 single point with band energies, 2 runs (8 atoms, 5×5×5 k-mesh): 7 s (bands at 1 k-point) and 12 s (bands at 36 k-points) on 4 vCPUs (AMD EPYC).", "r²SCAN+rVV10 single point with band energies, 5 runs (8 atoms, 5×5×5 k-mesh): from 6 s (bands at 105 k-points) to 10 s (bands at 320 k-points) on 16 vCPUs (AMD EPYC), summing to 38 s.", "BoltzTraP2, band interpolation and Boltzmann transport (8 atoms, 2 bands, 503 irreducible k-points): 9 s on 4 vCPUs (Intel Xeon).", "Together these used 12 vCPU-minutes."]}}